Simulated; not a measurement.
{"formula": "Mg2Al3CrS8", "space_group": "R-3m", "property": "lattice thermal conductivity", "of": {"temperature_K": 600}, "method": {"name": "the phonons' Boltzmann equation with three-phonon, four-phonon and isotope scattering but none by spins, and wave-like tunnelling between branches, on forces from r²SCAN", "program": "The DFT code, phono3py 4.13 and FourPhonon 1.3, with our own scripts for the force constants", "known_error": "In our test of r²SCAN near 300 K on 44 crystals that are bonded in three dimensions, it lay typically 13% above single crystals' measured values and 50% above polycrystals', and one in ten was off by a factor of 2. None of those was a metal or a magnet, or held hydrogen."}, "notes": ["The crystal is taken as perfectly ordered, and any mixing of its elements on one kind of site, as in a solid solution, would usually lower the conductivity, and greatly if their masses differ widely.", "The conductivity is a mean over directions, for the perfect lattice as it is at 0 K, whether or not that survives to this temperature.", "The force constants were fitted to the forces in 46 randomly displaced supercells, with Born charges found by perturbation theory with PBEsol+U, on the crystal as relaxed in that, with a U of 2.8 eV on Cr.", "The forces are those of the antiferromagnetic state that was calculated, at 0 K. Heat that the spins carry is left out, and so is their scattering of phonons. That scattering would lower the lattice's part, above all where the spins are disordered. In our test at 300 K, MnF₂, MnO and MnTe, and NiO and Fe₂O₃ with a U, came out at 0.7 to 1.4 times their measured conductivities, but Cr₂O₃ at 3.4 times.", "The strongest bonds set the cubic forces' share, which says little of a loosely held atom.", "The carriers' medians are weighted by the heat that each mode carries, and that of the free path needn't be the product of the other two. These medians follow whichever modes still carry the heat, so more scattering can raise them.", "Branches are counted from the lowest at each wavevector.", "The phonons' mesh has 729 wavevectors, and a listed mode's share of the heat is that of all its equivalent wavevectors together. The modes nearest Γ also stand for the longer waves that the mesh misses, so their shares, and those of the lowest frequencies, depend on the mesh.", "Tunnelling between branches is in the conductivity, and is left out of the shares of the heat and of the medians.", "An element's sites are numbered in the order in which the structure lists them.", "The heat capacity and the diffusivity too are the vibrations' alone.", "Wavevectors q are in the reciprocal axes of the conventional cell.", "The remaining notes are on the crystal's structure and ground state.", "r²SCAN can choose the wrong magnetic order, or give one to a crystal that really has none."], "caution": "The crystal's structure or ground state is in some doubt; see the notes after the results.", "structure": {"cell": {"a": 7.184, "c": 17.699}, "sites": [["Mg", "6c", 0, 0, 0.3742], ["Al", "9d", 0.5, 0, 0.5], ["Cr", "3a", 0, 0, 0], ["S", "6c", 0, 0, 0.238], ["S", "18h", 0.1507, 0.8493, 0.0876]], "relaxed_in": "r²SCAN", "starting_structure": "a calculated one from the Materials Project"}, "values": {"conductivity_W_per_m_K": 5.8, "conductivity_by_axis_W_per_m_K": {"a": 5.5, "b": 5.5, "c": 6.5}, "isotopically_pure_conductivity_W_per_m_K": 5.9, "conductivity_in_100_nm_grains_W_per_m_K": 4.0, "conductivity_by_axis_within_one_100_nm_grain_W_per_m_K": {"a": 3.9, "b": 3.9, "c": 4.3}, "frequency_below_which_heat_is_carried_in_100_nm_grains_cm-1": {"50%": 88, "90%": 254}, "percent_of_heat_by_the_lowest_three_branches_in_100_nm_grains": 67, "lattice_thermal_diffusivity_mm2_per_s": 2.8, "isochoric_heat_capacity_MJ_per_m3_K": 2.12, "heat_carriers": {"median_free_path_nm": 37, "median_speed_km_per_s": 3.9, "median_lifetime_ps": 7.4, "percent_of_heat_capacity_that_carries_half_the_heat": 0.73}, "frequency_below_which_heat_is_carried_cm-1": {"50%": 70, "90%": 220}, "percent_of_heat_by_frequency_cm-1": {"0 to 50": 36, "50 to 100": 35, "100 to 150": 11, "150 to 200": 7, "200 to 250": 5, "250 to 300": 4, "over 300": 3}, "percent_of_heat_by_branch": {"1": 21, "2": 34, "3": 22, "4": 1, "5": 2, "6": 4, "7 to 42": 17}, "modes_that_carry_the_most_heat": [{"branch": 3, "at": "q = (1/9, 0, 0)", "equivalent_wavevectors": 6, "frequency_cm-1": 44, "speed_km_per_s": 7.5, "lifetime_ps": 24, "percent_of_heat": 5.6}, {"branch": 2, "at": "q = (1/9, 0, 0)", "equivalent_wavevectors": 6, "frequency_cm-1": 24, "speed_km_per_s": 4.2, "lifetime_ps": 47, "percent_of_heat": 3.5}, {"branch": 2, "at": "q = (1/9, 0, 1/3)", "equivalent_wavevectors": 6, "frequency_cm-1": 38, "speed_km_per_s": 4.6, "lifetime_ps": 38, "percent_of_heat": 3.1}, {"branch": 1, "at": "q = (1/9, 0, 0)", "equivalent_wavevectors": 6, "frequency_cm-1": 20, "speed_km_per_s": 3.6, "lifetime_ps": 55, "percent_of_heat": 3.0}, {"branch": 3, "at": "q = (0, 0, 1/3)", "equivalent_wavevectors": 2, "frequency_cm-1": 48, "speed_km_per_s": 7.5, "lifetime_ps": 30, "percent_of_heat": 2.8}, {"branch": 2, "at": "q = (0, 1/9, 1/3)", "equivalent_wavevectors": 6, "frequency_cm-1": 39, "speed_km_per_s": 4.3, "lifetime_ps": 40, "percent_of_heat": 2.8}, {"branch": 3, "at": "q = (1/9, 0, 1/3)", "equivalent_wavevectors": 6, "frequency_cm-1": 64, "speed_km_per_s": 7.1, "lifetime_ps": 12, "percent_of_heat": 2.4}, {"branch": 1, "at": "q = (0, 1/9, 1/3)", "equivalent_wavevectors": 6, "frequency_cm-1": 36, "speed_km_per_s": 4.5, "lifetime_ps": 28, "percent_of_heat": 2.3}], "heat_capacity_weighted_anharmonic_linewidth_percent_of_frequency": 2.5, "cubic_forces_at_classical_thermal_displacements_percent_of_harmonic": 23, "four_phonon_percent_of_heat_carrying_phonons_scattering": 8, "tunnelling_percent_of_conductivity": 9}, "ground_state": {"method": "r²SCAN", "program": "dft", "energy_above_hull_meV_per_atom": 12, "magnetic_order": "antiferromagnetic"}, "notes_on_the_results": {"notes": ["The conductivity would be 9% higher without four-phonon scattering, and unchanged in the relaxation-time approximation.", "Our own correction for the longest sound waves, which phono3py's mesh samples poorly, gives 12% of the conductivity.", "The grains' walls are taken to scatter every phonon. The conductivity in grains includes 0.53 W/(m K) of tunnelling, which was calculated again with the walls' scattering added to the modes' widths. The values by axis within one grain include tunnelling.", "Tunnelling isn't calculated again for the mean values without four-phonon scattering and with one isotope of each element, but is held at 0.54 W/(m K).", "By the fitted force constants, the lowest optical mode at Γ is 139 cm⁻¹, with 48% of its kinetic energy on S (27% on S2 and 21% on S1), 28% on Al and 24% on Cr; and the lowest mode of the waves that double the cell, at q = (1/2, 0, 1/2), is 74 cm⁻¹, moving the atoms mostly along c, with 57% of its kinetic energy on S (48% on S2), 19% on Al and 17% on Cr. A mode can be low because its atoms are heavy, so these shares needn't show which atom is held most loosely.", "A separate calculation of its harmonic spectrum, by frozen waves, found no imaginary mode at its own wavevectors.", "The remaining notes are on the crystal's structure and ground state.", "Without a U, the gap in r²SCAN of a compound with moments on an open d shell can be several times too narrow."]}, "run_times": {"this_property": ["Drawing of randomly displaced supercells: 2 s on 4 vCPUs (AMD EPYC).", "r²SCAN single point, 50 runs (spin-polarised): from 22 s (84 atoms, 6 k-points) to 83 s (140 atoms, 2×2×2 k-mesh) on 16 vCPUs (AMD EPYC), summing to 37 min.", "PBEsol+U single point (28 atoms, 25 k-points, spin-polarised): 13 s on 4 vCPUs (AMD EPYC).", "PBEsol+U single point (28 atoms, 108 k-points, spin-polarised): 12 s on 16 vCPUs (AMD EPYC).", "PBEsol+U relaxation (28 atoms, 25 k-points, spin-polarised, 5 steps): 9 s on 16 vCPUs (AMD EPYC).", "PBEsol+U single point with band energies, 3 runs (28 atoms, 108 k-points, spin-polarised): from 17 s (bands at 22 k-points) to 20 s (bands at 20 k-points) on 16 vCPUs (AMD EPYC), summing to 55 s.", "PBEsol+U DFPT permittivity and Born charges with their ground state (28 atoms, 32 k-points, further k-points of its own for the field's response, spin-polarised): 1.7 min on 16 vCPUs (AMD EPYC).", "phono3py and FourPhonon, phonon Boltzmann transport with three-phonon scattering and randomly sampled four-phonon processes, after a fit of force constants to given forces (14 atoms, 729 three-phonon q-points): 4.2 min on 16 vCPUs (AMD EPYC).", "Together these used 12 vCPU-hours."]}}